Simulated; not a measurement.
{"property": "the formation energy and dipole of a step, from a vicinal face", "crystal": "bcc W", "terrace": "(100)", "step": "the step along [010]", "vicinal_face": "(501)", "PBEsol_sizes_ang": {"terraces' width": 7.89, "step's period": 3.16, "step's height": 1.58}, "series": ["The step along [010] on W(100), by the terraces' width", "The step along [010] between (100) terraces, on the (501) faces of bcc crystals, by the crystal"], "method": "Plane-wave PAW DFT in VASP 6.6.1, in r²SCAN+rVV10, PBEsol, RPBE and LDA, with the dataset W_sv (made for PBE), a cutoff of 400 eV and 0.3 eV of first-order Methfessel–Paxton smearing, from which the energies are extrapolated to none. In rVV10, b is 11.95. PBEsol relaxed the atoms, keeping their symmetry, until no force passed 0.009 eV/Å, with rough real-space projectors and 27 k-points in the whole zone. Each method's energy is a single point on that structure, stretched to the method's own bulk lattice, on 147 k-points in PBEsol and as dense a mesh in the others. Each slab's energy includes a small correction for the truncation of its Ewald sum. The runs have no spin. There is no spin–orbit, zero-point or thermal term. No reconstruction was tried, though some real faces and edges have one.", "definitions": "A vicinal face is a regular staircase of terraces and steps, each one layer high. The step's energy is the face's energy less that of its terraces, for each period or length of step, so it includes the steps' interaction at this spacing. The terraces' part is read from a straight line through the energies of relaxed flat slabs of 5 to 16 layers, whose single points have 1250 k-points, at as many W atoms for the area projected on the terrace. That fit, and the mean that gives the terrace's work function, weight the thicker slabs more. The dipole is the fall in the work function from the flat terrace's, times the face's area for each period of step and the vacuum's permittivity, and is positive with its positive end outward. Each slab was cut from the bulk crystal with a centre of inversion, so that its two faces are alike, and no atom is held. Lengths are in Å, and atoms are listed from the outermost in. Neighbours are those within 3.28 Å as cut. An atom's move and the mean change in its distances to them are from the slab as cut. Its d centre is the mean energy of its filled d states, relative to the Fermi level.", "known_errors": "This method missed our check against 13 measured step energies, some of which are free energies at high temperature. r²SCAN+rVV10's median error was 17% (PBEsol 11%, LDA 14%, RPBE 41%), within our mark of 20%, but only 61% of clearly different pairs came in the right order, where we asked for 80%. Its eight values on Cu, Ag, Pt and Pb were all within 20%, and two on TiN(100) within 31%. On Nb(110) it was five times the measured value, whose surface probably held oxygen. Its dipoles were 28% under the measured one on Cu(111), and 76% under on Pt(111). In PBEsol tests, steps' energies on Cu(111), Cu(100), Ru(0001), Mo(110) and Ir(111) stayed within ±1.5% in slabs 16 to 24 Å thick. Al's were up to 17% higher at 18 Å than at 24 Å with a denser k-mesh and wider smearing, and their dipoles were up to 3.5 times as large, or of the other sign. From 24 to 36 Å, four of Al's then stayed within ±3%, though their dipoles still moved by 10 to 28%. One on Ir(110) varied by ±9% from 18 to 30 Å, one on Pb(100) by ±10% from 18 to 24 Å, and one on Pb(111) by ±13% from 18 to 36 Å. On wide terraces of Cu and Ag, a k-mesh 1.7 times as dense each way moved them by 1 to 3%. Relaxing in each method moved those on Cu, Ru, Mo and TiN(100) by at most 0.5%. None of 13 steps found a lower structure when shaken in a cell twice as long.", "step_energy_meV_per_period": {"r²SCAN+rVV10": -125, "PBEsol": -68, "RPBE": -108, "LDA": -55}, "step_energy_meV_per_ang": {"r²SCAN+rVV10": -39.4, "PBEsol": -21.6, "RPBE": -33.9, "LDA": -17.5}, "agreement": "The methods agree on its sign, and their range is 78% of their mean.", "changes_in_PBEsol's_energy_per_period_in_numerical_checks": {"a slab about 13 Å thick in place of 18": "+1 meV (2%)", "a k-mesh about 1.25 times as coarse each way": "-1 meV (1%)", "the two flat slabs of the nearest thicknesses in place of the line through all": "+3 meV (5%)"}, "trial_with_spin": "In r²SCAN+rVV10, on the relaxation's k-mesh and begun with 1 μB on each transition-metal atom, the thinner slab kept no moment over 0.05 μB.", "vicinal_face's_surface_energy_J_per_m2": {"r²SCAN+rVV10": 4.578, "PBEsol": 4.24, "RPBE": 3.7, "LDA": 4.299}, "vicinal_face's_work_function_eV": {"r²SCAN+rVV10": 4.11, "PBEsol": 4.12, "RPBE": 3.87, "LDA": 4.33}, "step_dipole_debye_per_period": {"r²SCAN+rVV10": 0.069, "PBEsol": 0.065, "RPBE": 0.056, "LDA": 0.061}, "change_in_PBEsol's_dipole_on_the_thinner_slab": "+0.007 debye (10%)", "in_PBEsol": {"missing_neighbours_per_period_beyond_the_terraces'": 1.0, "estimate_from_the_terrace's_energy_and_square_roots_of_neighbour_counts_meV_per_period": 488, "fall_in_the_step's_energy_by_relaxation_meV_per_period": 91, "slab": {"face": "(501)", "atoms": {"W": 29}, "thickness_in_the_terrace's_layers": 11.6, "cell_ang": [[3.156, 0.0, 0.0], [1.578, 8.048, 0.0], [0.0, 0.0, 29.3]], "upper_face's_atoms_that_lack_neighbours": ["W at 1.58 3.17 23.12; 8 neighbours; moved by +0.00 +0.07 -0.20; bonds -2.9%; d centre -2.17 eV", "W at 1.58 0.00 22.52; 9 neighbours; moved by +0.00 +0.00 -0.18; bonds -2.1%; d centre -2.11 eV", "W at 3.16 4.92 22.08; 11 neighbours; moved by +0.00 -0.04 +0.01; bonds -1.0%; d centre -2.56 eV", "W at 3.16 1.84 21.48; 13 neighbours; moved by +0.00 -0.02 +0.02; bonds -0.8%; d centre -3.04 eV", "W at 1.58 6.81 20.86; 13 neighbours; moved by +0.00 +0.00 +0.02; bonds -0.4%; d centre -2.97 eV"]}}, "terrace's_surface_energy_J_per_m2": {"r²SCAN+rVV10": 4.748, "PBEsol": 4.368, "RPBE": 3.842, "LDA": 4.42}, "terrace's_work_function_eV": {"r²SCAN+rVV10": 4.21, "PBEsol": 4.22, "RPBE": 3.95, "LDA": 4.42}, "bulk_lattices_ang": {"r²SCAN+rVV10": {"a": 3.168}, "PBEsol": {"a": 3.156}, "RPBE": {"a": 3.198}, "LDA": {"a": 3.142}}, "notes_on_the_results": {"doubts": ["The energy is negative in r²SCAN+rVV10, PBEsol, RPBE and LDA, by which the unreconstructed terrace may be unstable against forming steps."]}, "run_times": ["r²SCAN+rVV10 fit of a bulk lattice, in VASP (1 atoms): 93 s on 16 vCPUs (AMD EPYC).", "PBEsol fit of a bulk lattice, in VASP (1 atoms): 35 s on 16 vCPUs (AMD EPYC).", "RPBE fit of a bulk lattice, in VASP (1 atoms): 32 s on 16 vCPUs (AMD EPYC).", "LDA fit of a bulk lattice, in VASP (1 atoms): 31 s on 16 vCPUs (AMD EPYC).", "PBEsol relaxation of a slab, in VASP, 14 runs (5 to 29 atoms): 97 to 1,863 s each on 16 vCPUs (AMD EPYC, Intel Xeon).", "r²SCAN+rVV10 single point of a slab, in VASP, 14 runs (5 to 29 atoms): 330 to 2,533 s each on 16 vCPUs (AMD EPYC).", "PBEsol single point of a slab, in VASP, 16 runs (5 to 29 atoms): 114 to 1,687 s each on 16 vCPUs (AMD EPYC, Intel Xeon).", "RPBE single point of a slab, in VASP, 14 runs (5 to 29 atoms): 90 to 1,678 s each on 16 vCPUs (AMD EPYC, Intel Xeon).", "LDA single point of a slab, in VASP, 15 runs (5 to 29 atoms): 77 to 1,203 s each on 16 vCPUs (AMD EPYC, Intel Xeon)."]}